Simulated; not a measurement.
{"formula": "Y3Au2Si3", "space_group": "Cmcm", "property": "Bader charges", "method": {"name": "r²SCAN, with Bader's analysis of the density", "program": "our DFT code", "known_error": "In our tests on over 100 crystals, our DFT code's and VASP's mean charges of an element differed by 0.01 e in the median, and by about 0.3 e at most, in perchlorates, where our DFT code's match a calculation with all the electrons."}, "notes": ["Sites are numbered by element in the order of the structure's list, and are given only where an element's atoms differ by 0.05 e or more.", "A Bader charge is not an oxidation state: in a salt it's usually smaller, and in an alloy it also counts how the atoms share the space.", "Our own script averages the atoms' charges, and gives any maximum of the density on a bond between two like atoms of a non-metal or metalloid to those atoms.", "Electrons between the atoms, as in an electride, count as an atom's unless the density has a maximum there.", "The values leave out spin–orbit coupling.", "The remaining notes are on the crystal's structure and ground state.", "r²SCAN can give a metal moments that are too large, or that the real one lacks, and can choose the wrong order."], "caution": "The crystal's structure or ground state is in some doubt; see the notes after the results.", "values": {"mean_charges_e": {"Y": 1.62, "Au": -1.34, "Si": -0.73}, "charges_of_unlike_sites_e": {"Si1": -1.3, "Si2": -0.44}, "mean_basin_volumes_Å3": {"Y": 16.0, "Au": 25.0, "Si": 21.2}}, "structure": {"cell": {"a": 4.272, "b": 10.645, "c": 14.199}, "sites": [["Y", "4c", 0, 0.1312, 0.25], ["Y", "8f", 0, 0.416, 0.1152], ["Au", "8f", 0, 0.2931, 0.5948], ["Si", "4c", 0, 0.8413, 0.25], ["Si", "8f", 0, 0.1006, 0.0398]], "relaxed_in": "r²SCAN", "starting_structure": "a calculated one from the Alexandria database"}, "ground_state": {"method": "r²SCAN", "program": "our DFT code", "energy_above_hull_meV_per_atom": 52, "magnetic_order": "ferromagnetic", "kind_of_order_is_decided_in_this_method": false}, "notes_on_the_results": {"notes": ["The remaining notes are on the crystal's structure and ground state.", "The magnetic order is undecided, since the lowest states are too close to rank with confidence."]}, "run_times": {"this_property": ["Our DFT code, r²SCAN single point with Bader charges (16 atoms, 300 k-points, spin-polarised): 94 s on 16 vCPUs (AMD EPYC)."]}}